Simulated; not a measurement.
{"formula": "Sc2ZrIr3", "space_group": "P4/mmm", "property": "plasma frequency and Fermi velocity", "method": {"name": "r²SCAN", "program": "The DFT code and BoltzTraP2 26.3.1", "known_error": "In our tests on 28 metals, its plasma frequencies missed the measured ones by 13% in the median and were mostly too high, most of all in the magnets Fe and FeSn, at 1.7 and 2.6 times the measured."}, "notes": ["BoltzTraP2 interpolated the bands from 207 irreducible k-points. The sums over the Fermi surface are at 300 K, without spin–orbit coupling. The plasma frequency is Drude's, unscreened. All electrons are taken to have one mean free path λ, which isn't calculated. Correlations that make electrons heavier are left out."], "structure": {"cell": {"a": 3.152, "c": 10.273}, "sites": [["Sc", "2g", 0, 0, 0.3385], ["Zr", "1a", 0, 0, 0], ["Ir", "1d", 0.5, 0.5, 0.5], ["Ir", "2h", 0.5, 0.5, 0.1697]], "relaxed_in": "r²SCAN", "starting_structure": "a calculated one from the Alexandria database"}, "values": {"plasma_frequency_eV": 4.94, "rms_fermi_velocity_1e5_m_per_s": 6.32, "resistivity_times_mean_free_path_1e-16_ohm_m2": 13.7, "lowest_plasma_frequency_eV": 3.22, "highest_plasma_frequency_eV": 7.25, "resistivity_times_mean_free_path_along_best_axis_1e-16_ohm_m2": 7.05, "resistivity_times_mean_free_path_along_worst_axis_1e-16_ohm_m2": 25.8}, "ground_state": {"method": "r²SCAN", "program": "dft", "energy_above_hull_meV_per_atom": 32, "magnetic_order": "none"}, "notes_on_the_results": {"notes": ["The plasma frequency is 3.22 eV in the ab plane and 7.25 along c, with a root mean square of 4.94. On their own k-mesh, these sums have 0.40 states per eV and atom at the Fermi level.", "The resistivity times λ is 25.8 × 10⁻¹⁶ Ω m² in the ab plane and 7.05 along c, with a harmonic mean of 13.7."]}, "run_times": {"this_property": ["r²SCAN single point with band energies, 3 runs (6 atoms, 486 k-points): from 12 s (bands at 84 k-points) to 24 s (bands at 320 k-points) on 4 vCPUs (AMD EPYC), summing to 52 s.", "BoltzTraP2, band interpolation and Boltzmann transport, 2 runs (6 atoms, 8 bands): 19 s (207 irreducible k-points) and 23 s (84 irreducible k-points) on 4 vCPUs (AMD EPYC).", "Together these used 6.3 vCPU-minutes."]}}